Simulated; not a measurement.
{"formula": "Ca3Au2Zn", "space_group": "P4/mmm", "property": "relaxed structure and formation energy", "method": {"name": "r²SCAN", "program": "dft", "known_error": "On alloys and other crystals with few anions or none in our tests, it missed measured formation enthalpies by 0.05 eV per atom and volumes by 1.5% on average. Its competing phases and elements may have used any of our builds. Put on one zero, their energies agreed within 0.13 meV per atom in nine of ten, but about one magnetic run in fifty ended in another state."}, "notes": ["A learned potential took the relaxation's first steps, and DFT finished it. No distortion of lower symmetry was looked for, except any that an order of spins or orbitals brings, so the crystal may be unstable against one.", "The values with spin–orbit coupling rest on a further run, with no atom moved. All the others leave it out.", "The hull is built from a list of measured and predicted phases of these elements, in the same method. Most of those were relaxed by a learned potential and then loosely by DFT, which in a few left the potential's cell as it was.", "In our tests the cohesive energies of 22 transition metals missed by 0.4 eV per atom on average, and a compound carries its elements' errors in proportion.", "The states at the Fermi level are averaged over about 0.1 eV.", "A label such as Ca1 counts that element's sites, in the structure's order.", "The formation energy is relative to fcc Ca, fcc Au and hcp Zn."], "caution": "Some of these results are doubtful; see the notes after them.", "structure": {"cell": {"a": 3.615, "c": 10.901}, "sites": [["Ca", "1a", 0, 0, 0], ["Ca", "2g", 0, 0, 0.3288], ["Au", "2h", 0.5, 0.5, 0.1675], ["Zn", "1d", 0.5, 0.5, 0.5]], "relaxed_in": "r²SCAN", "before_relaxation": {"source": "a calculated one from the Alexandria database", "space_group": "P4/mmm", "cell": {"a": 3.638, "c": 11.036}, "sites": [["Ca", "1a", 0, 0, 0], ["Ca", "2g", 0, 0, 0.3288], ["Au", "2h", 0.5, 0.5, 0.1677], ["Zn", "1d", 0.5, 0.5, 0.5]]}}, "values": {"formation_energy_eV_per_atom": -0.613, "energy_above_hull_meV_per_atom": 62, "cohesive_energy_eV_per_atom": 3.04, "band_gap_eV": 0.0, "states_at_fermi_level_per_eV_per_atom": 0.7, "unenhanced_sommerfeld_coefficient_mJ_per_K2_per_mol_of_atoms": 1.65, "density_g_per_cm3": 6.76, "volume_Å3_per_atom": 23.74, "magnetic_order": "none", "formation_energy_with_spin_orbit_eV_per_atom": -0.62, "band_gap_with_spin_orbit_eV": 0.0, "states_at_fermi_level_with_spin_orbit_per_eV_per_atom": 0.53, "dimensions_of_bonding": 3, "is_polar": false, "nearest_neighbours_Å": {"Ca–Au": 3.1, "Ca–Zn": 3.16}, "neighbours": {"Ca1": "8 Au at 3.14 Å and 6 Ca (2 at 3.58 and 4 at 3.61 Å)", "Ca2": "4 Au at 3.10 Å, 4 Zn at 3.16 Å and 5 Ca (1 at 3.58 and 4 at 3.61 Å)", "Au": "8 Ca (4 at 3.10 and 4 at 3.14 Å), 5 Au (4 at 3.61 and 1 at 3.65 Å) and 1 Zn at 3.62 Å", "Zn": "8 Ca at 3.16 Å"}, "shortest_distances_of_other_pairs_Å": {"Zn–Zn": 3.61}, "lowest_mixture_of_other_formulas": [{"formula": "Ca5Au4", "space_group": "P2_1/c", "share_of_atoms": 0.75, "formation_energy_eV_per_atom": -0.795, "structure_is_from": "the Materials Project"}, {"formula": "CaZn2", "space_group": "Imma", "share_of_atoms": 0.25, "formation_energy_eV_per_atom": -0.318, "structure_is_from": "the Materials Project"}], "energy_above_that_mixture_meV_per_atom": 62}, "notes_on_the_results": {"notes": ["Another structure of this formula, one from Alexandria in space group Pnma, lies 41 meV per atom below the crystal. That structure has a formation energy of −0.654 eV per atom and 25.6 Å³ per atom, and is listed with 24 atoms in its primitive cell. On its own mesh of k-points, that structure's gap is zero in r²SCAN.", "No lower state came from starting with parallel spins.", "Spin–orbit coupling's change in the states at the Fermi level is so large that it may come from a sharp peak in the density of states, and is then unreliable."]}, "run_times": {"relaxation_and_ground_state": ["The learned potential PET-MAD, first guess at the structure, which DFT may not use (6 atoms): 13 s on 4 vCPUs (Intel Xeon).", "r²SCAN single point, 5 runs (6 atoms): from 13 s (100 k-points, spin-polarised) to 20 s (256 k-points, spin-polarised, light settings) on 4 vCPUs, summing to 77 s.", "r²SCAN relaxation (6 atoms, 256 k-points, 4 steps): 24 s on 4 vCPUs (Intel Xeon).", "r²SCAN relaxation (6 atoms, 588 k-points, 5 steps): 15 s on 16 vCPUs (Intel Xeon).", "r²SCAN single point with band energies (6 atoms, 324 k-points, bands at 156 k-points): 20 s on 4 vCPUs (Intel Xeon).", "r²SCAN single point with density of states (6 atoms, 128 k-points, 1,024-point k-mesh for the density of states): 21 s on 4 vCPUs (AMD EPYC).", "r²SCAN+SOC single point with density of states (6 atoms, 128 k-points, 1,024-point k-mesh for the density of states): 26 s on 16 vCPUs (Intel Xeon).", "Together these used 21 vCPU-minutes."]}}